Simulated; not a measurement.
{"formula": "NbNiPt6", "space_group": "Fmmm", "property": "magnetic ground state among collinear orders", "method": {"name": "r²SCAN", "program": "dft", "known_error": "On metals of V to Ni other than oxides and halides in our tests, it told rightly whether a magnet has a net moment or is an antiferromagnet in 82 of 96, made strong magnets' net moments 14% too large on average, and gave moments to 13 of 22 that have no magnetic order. Its competing phases and elements may have used any of our builds. Put on one zero, their energies agreed within 0.13 meV per atom in nine of ten, but about one magnetic run in fifty ended in another state."}, "notes": ["The moments are spins alone, and a site's is that within a sphere whose radius is about 0.4 of its atom's shortest bond.", "A label such as Pt2 counts that element's sites, in the structure's order.", "The values with spin–orbit coupling rest on a further run, with no atom moved and the spins started along c. All the others leave it out.", "Plain r²SCAN's moments in the antiferromagnetic metals that we tested were about right where the measured ones are large, but 1 to 2 μB too high where those are about 2 μB or less. Plain r²SCAN also gives moments, small or large, to many metals that have no magnetic order."], "caution": "Some of these results are doubtful; see the notes after them.", "values": {"magnetic_order": "antiferromagnetic", "kind_of_order_is_decided_in_this_method": true, "net_moment_μB_per_formula_unit": 0.0, "site_moments_μB": {"Ni": [0.76, -0.76], "Pt2": [0.05, -0.05, 0.0]}, "with_spin_orbit": {"sizes_of_spin_moments_μB": {"Ni": 0.66}}, "without_it_on_the_same_k_points": {"sizes_of_spin_moments_μB": {"Ni": 0.74}}, "list_of_orders": [{"order": "the ground state's order (spins opposed in half of the Ni–Ni pairs at 4.78 Å, half at 6.21 Å and all at 6.80 Å)", "energy_meV_per_magnetic_atom": -12.0}, {"order": "spins opposed in none of the Ni–Ni pairs at 4.78 Å, all at 6.21 Å and all at 6.80 Å", "energy_meV_per_magnetic_atom": -5.7}, {"order": "spins opposed in half of the Ni–Ni pairs at 4.78 Å, half at 6.21 Å and half at 6.80 Å", "energy_meV_per_magnetic_atom": -5.3}, {"order": "spins opposed in all of the Ni–Ni pairs at 4.78 Å, none at 6.21 Å and all at 6.80 Å", "energy_meV_per_magnetic_atom": -3.5}, {"order": "parallel spins", "energy_meV_per_magnetic_atom": 0}]}, "structure": {"cell": {"a": 5.519, "b": 7.815, "c": 11.125}, "sites": [["Nb", "4a", 0, 0, 0], ["Ni", "4b", 0, 0, 0.5], ["Pt", "8i", 0, 0, 0.2505], ["Pt", "16j", 0.25, 0.25, 0.1215]], "relaxed_in": "r²SCAN", "starting_structure": "a calculated one from the Alexandria database"}, "ground_state": {"method": "r²SCAN", "program": "dft", "energy_above_hull_meV_per_atom": 67}, "notes_on_the_results": {"notes": ["By their coarse meshes of k-points, the list's energies can be several meV off.", "Spins are opposed in half of the Ni–Ni pairs at 4.78 Å and in all at 5.52 Å. The spins form (102) layers 2.0 Å apart, two up and two down.", "This is the lowest state found from eight collinear starts. The list's distances and energies, per Ni, are from rougher runs with fewer k-points, on the structure relaxed from parallel spins. With the full k-points, and relaxed only where that promised a gain, this state lies 11.6 meV per Ni below parallel spins. Relaxing this order promised next to no gain, so its structure is the one to which the parallel start relaxed. The list leaves out further states, from +1.7 up."]}}